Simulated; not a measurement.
{"formula": "La6PtO12", "space_group": "R-3", "property": "effective masses", "method": {"name": "r²SCAN without spin–orbit coupling or phonons, as the bare bands' conductivity masses, averaged over each edge's carriers at 300 K", "program": "The DFT code and BoltzTraP2 26.3.1", "known_error": "We have no test on magnets or on bands as narrow as its electrons' and holes', whose masses depend strongly on the functional, and whose real carriers often hop as small polarons."}, "notes": ["A carrier's mass is the harmonic mean over directions.", "The distance to the next band is the least at one k-point, among the states within 0.1 eV of the edge.", "The masses are averaged over magnetic domains.", "A density-of-states mass is that of one band with both spins which would hold as many carriers.", "Spin–orbit coupling on its heavy atoms can change the masses markedly.", "The moments are held in their order, which a real crystal may have lost at 300 K. Another order, even of nearly the same energy, can halve or double a heavy mass.", "Coordinates of k are in the reciprocal axes of the conventional cell.", "The remaining notes are on the crystal's structure and ground state.", "The ground state's two gaps alone don't show whether spin–orbit coupling has inverted the bands.", "The magnetic orders were compared without spin–orbit coupling, which is strong on Pt, and can change which is lowest.", "r²SCAN can choose the wrong magnetic order, or give one to a crystal that really has none."], "caution": "Some of these results are doubtful; see the notes after them.", "values": {"electron_mass_mₑ": 5.4, "electron_masses_by_direction_mₑ": {"in the ab plane": 6.0, "along c": 4.5}, "electron_density_of_states_mass_mₑ": 3.2, "effective_density_of_conduction_states_at_300_K_per_cm3": 1.4e+20, "conduction_bottom_at": "zone-boundary point k = (0.5, 0.5, 0)", "distance_to_the_next_conduction_band_of_its_spin_eV": 0.02, "distance_to_the_conduction_bottom_of_the_other_spin_eV": 2.62, "hole_mass_mₑ": 17, "hole_masses_by_direction_mₑ": {"in the ab plane": 16, "along c": 21}, "hole_density_of_states_mass_mₑ": 9.6, "effective_density_of_valence_states_at_300_K_per_cm3": 7.4e+20, "valence_top_at": "near k = (0.87, −0.44, 0.25)", "distance_to_the_next_valence_band_of_its_spin_eV": 0.27, "distance_to_the_valence_top_of_the_other_spin_eV": 0.17}, "structure": {"cell": {"a": 10.319, "c": 9.938}, "sites": [["La", "18f", 0.0478, 0.2557, 0.6488], ["Pt", "3a", 0, 0, 0], ["O", "18f", 0.0377, 0.2279, 0.405], ["O", "18f", 0.0432, 0.1802, 0.894]], "relaxed_in": "r²SCAN", "starting_structure": "a calculated one from the Alexandria database"}, "ground_state": {"method": "r²SCAN", "program": "dft", "energy_above_hull_meV_per_atom": 51, "magnetic_order": "ferromagnetic"}, "notes_on_the_results": {"notes": ["The valence band comes within 0.02 eV of its top at the zone-boundary point k = (0.5, 0.5, 0) too.", "The gap of these bands, 0.15 eV, is well under HSE06's, 1.05, but HSE06 can overstate the gaps of such compounds, so either may be the nearer.", "The real crystal may be a metal, without these band edges.", "The remaining notes are on the crystal's structure and ground state.", "A distortion to a lower symmetry strains the crystal by up to 0.5% and shifts atoms by up to 0.06 Å, which is averaged out in the structure that is given.", "Without a U, the gap in r²SCAN of a compound with moments on an open d shell can be several times too narrow.", "By the formula's charges, its Pt has four 5d electrons, and in an octahedron spin–orbit coupling usually leaves such an ion with no moment (J = 0). So the real crystal may well have no moments on Pt, and no order of them. In our tests K₂OsBr₆ and Ba₂YIrO₆ kept their moments even with the coupling, though both are really non-magnetic (Warzanowski et al., doi:10.1103/PhysRevB.108.125120, 2023; and Hammerath et al., arXiv:1707.06027, 2017)."]}, "run_times": {"this_property": ["r²SCAN single point with band energies, 5 runs (19 atoms, 144 k-points, spin-polarised): from 36 s (bands at 1 k-point) to 93 s (bands at 320 k-points) on 16 vCPUs (AMD EPYC), summing to 5.5 min.", "BoltzTraP2, band interpolation and Boltzmann transport (19 atoms, 10 bands, 359 irreducible k-points): 7 s on 4 vCPUs (AMD EPYC).", "Together these used 89 vCPU-minutes."]}}